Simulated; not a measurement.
{"formula": "Ti4Au3Zn2", "space_group": "C2/m", "property": "magnetic ground state among collinear orders", "method": {"name": "r²SCAN", "program": "dft", "known_error": "On metals with no moment on V to Ni or in an f shell in our tests, it told rightly whether a magnet has a net moment or is an antiferromagnet in 4 of 7, gave moments to 7 of 18 that have no magnetic order, and made weak magnets' moments several times too large. Its competing phases and elements may have used any of our builds. Put on one zero, their energies agreed within 0.13 meV per atom in nine of ten, but about one magnetic run in fifty ended in another state."}, "notes": ["The moments are spins alone, and a site's is that within a sphere whose radius is about 0.4 of its atom's shortest bond.", "A label such as Ti1 counts that element's sites, in the structure's order.", "The values with spin–orbit coupling rest on a further run, with no atom moved and the spins started along c. All the others leave it out.", "r²SCAN can give a metal moments that are too large, or that the real one lacks, and can choose the wrong order."], "caution": "Some of these results are doubtful; see the notes after them.", "values": {"magnetic_order": "antiferromagnetic", "kind_of_order_is_decided_in_this_method": true, "net_moment_μB_per_formula_unit": 0.0, "site_moments_μB": {"Ti1": [0.72, -0.72], "Ti2": [0.26, -0.26]}, "with_spin_orbit": {"sizes_of_spin_moments_μB": {"Ti": {"from": 0.25, "to": 0.71}}}, "without_it_on_the_same_k_points": {"sizes_of_spin_moments_μB": {"Ti": {"from": 0.26, "to": 0.73}}}, "list_of_orders": [{"order": "the ground state's order (spins opposed in all of the Ti1–Ti2 pairs at 2.80 Å, half of the Ti2–Ti2 pairs at 2.80 Å, none of the Ti1–Ti1 pairs at 2.80 Å, none of the Ti2–Ti2 pairs at 3.88 Å and half of the Ti1–Ti1 pairs at 4.74 Å)", "energy_meV_per_magnetic_atom": -14.9}, {"order": "spins opposed in all of the Ti1–Ti2 pairs at 2.80 Å, half of the Ti2–Ti2 pairs at 2.80 Å, none of the Ti1–Ti1 pairs at 2.80 Å, all of the Ti2–Ti2 pairs at 3.88 Å and half of the Ti1–Ti1 pairs at 4.74 Å", "energy_meV_per_magnetic_atom": -13.1}, {"order": "spins opposed in all of the Ti1–Ti2 pairs at 2.80 Å, all of the Ti2–Ti2 pairs at 2.80 Å, none of the Ti1–Ti1 pairs at 2.80 Å, none of the Ti2–Ti2 pairs at 3.88 Å and all of the Ti1–Ti1 pairs at 4.74 Å", "energy_meV_per_magnetic_atom": -7.5}, {"order": "parallel spins (0.6 μB on only half of the Ti)", "energy_meV_per_magnetic_atom": 0}]}, "structure": {"cell": {"a": 11.676, "b": 4.06, "c": 6.464, "beta": 107.76}, "sites": [["Ti", "4i", 0.1131, 0, 0.6597], ["Ti", "4i", 0.3327, 0, 0.9983], ["Au", "2a", 0, 0, 0], ["Au", "4i", 0.4354, 0, 0.662], ["Zn", "4i", 0.2231, 0, 0.3183]], "relaxed_in": "r²SCAN", "starting_structure": "a calculated one from the Alexandria database"}, "ground_state": {"method": "r²SCAN", "program": "dft", "energy_above_hull_meV_per_atom": 97}, "notes_on_the_results": {"notes": ["By their coarse meshes of k-points, the list's energies can be several meV off.", "Spins are parallel out to 2.81 Å, and opposed in all of the Ti1–Ti1 pairs at 4.06 Å and in half at 4.76 Å. That leaves out the Ti atoms with smaller moments. The spins form alternating (1 1 −1) layers, 3.4 Å apart.", "This is the lowest state found from 13 collinear starts. The list's distances and energies, per magnetic atom, are from rougher runs with fewer k-points, on the structure relaxed from parallel spins. With the two compared states relaxed and with the full k-points, this state lies 16.6 meV per magnetic atom below parallel spins. The list leaves out further states, from −0.9 up. The atoms that count as magnetic here are half of the Ti."]}}